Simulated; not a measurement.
{"formula": "Sr3IrSb3", "space_group": "C2/m", "property": "orbital make-up of the electronic states", "method": {"name": "r²SCAN+rVV10, with Löwdin's projections of the states", "program": "our DFT code", "known_error": "In our tests on 61 crystals, our DFT code and VASP agreed within 0.05 eV on a centre and 1 point on a share nine times in ten, but another choice of orbitals often changes a share by 10 to 60% of itself, and typically moves a centre by 0.1 eV, or by 0.3 for an early metal's d and 0.7 for a metal's p."}, "notes": ["Our DFT code projects the states on free atoms' orbitals, made orthogonal by Löwdin's method, and our own script averages over energy, so counts and shares are approximate.", "A shell's centre is the mean energy of the middle 80% of its filled states, over all its element's atoms, and its marks are the means around their 10% and 90% points. Its count includes its share of the bonds, so a formally empty shell has one too.", "Energies are from the Fermi level, and states are counted down to −12 eV, or −17 for Sb 5s and Sb 5p. A shell may have gaps between its marks, so its centre is a mean and needn't be a level. Weight in a distant band can pull a mark far out, and the centre too.", "Densities of states are of both spins, and are converged to about 5%, except beside narrow peaks and in dips. Those at the Fermi level are averaged over about 0.1 eV, so beside a steep edge they take in its tail.", "The rest of the states lies in shells that aren't named, such as most elements' outer s, or in no orbital, as between the atoms. Most metals' empty p shells aren't projected on, so their neighbours' counts and shares take in part of that weight.", "The empty d shell of Sr is projected on for the shares, and not for the counts.", "The d shell of Sr is wide enough to take in part of the neighbours' states, so its weight at the Fermi level can be too high.", "These states are calculated without spin–orbit coupling, which would split Ir 5d and Sb 5p."], "structure": {"cell": {"a": 12.02, "b": 4.514, "c": 16.343, "beta": 107.89}, "sites": [["Sr", "4i", 0.027, 0, 0.2395], ["Sr", "4i", 0.1807, 0, 0.0829], ["Sr", "4i", 0.3889, 0, 0.3934], ["Ir", "4i", 0.3234, 0, 0.6054], ["Sb", "4i", 0.1365, 0, 0.4598], ["Sb", "4i", 0.2497, 0, 0.7437], ["Sb", "4i", 0.4472, 0, 0.0675]], "relaxed_in": "r²SCAN+rVV10", "starting_structure": "a calculated one from the Alexandria database"}, "values": {"filled_shells": {"Ir 5d": {"electrons_per_atom": 8.4, "centre_eV": -2.43, "lower_mark_eV": -4.2, "upper_mark_eV": -0.8}, "Sb 5s": {"electrons_per_atom": 1.7, "centre_eV": -9.24, "lower_mark_eV": -10.5, "upper_mark_eV": -6.1}, "Sb 5p": {"electrons_per_atom": 4.2, "centre_eV": -2.4, "lower_mark_eV": -4.6, "upper_mark_eV": -0.6}}, "states_at_the_fermi_level_per_eV_per_atom": 0.46, "mean_states_per_eV_per_atom_in_ranges_from_the_fermi_level": {"−1.5 to 0 eV": 0.66, "−0.3 to 0 eV": 0.54, "0 to 0.3 eV": 0.36, "0 to 1.5 eV": 0.35}, "shares_at_the_fermi_level_percent": {"Sb 5p": 39, "Sr 4d": 26, "Ir 5d": 25, "Sb 5s": 2, "the rest": 8}, "states_at_the_fermi_level_per_eV_per_atom_of_its_element": {"Sr 4d": 0.28, "Ir 5d": 0.79, "Sb 5s": 0.021, "Sb 5p": 0.42}}, "ground_state": {"method": "r²SCAN+rVV10", "program": "our DFT code", "energy_above_hull_meV_per_atom": 106, "magnetic_order": "none"}, "notes_on_the_results": {"notes": ["Within 1.5 eV of the Fermi level the density of states, per eV and atom and averaged over about 0.1 eV, is highest (0.86) at −1.10 eV. Within 1.5 eV of the Fermi level it is lowest (0.22) at +1.40 eV."]}, "run_times": {"this_property": ["Our DFT code, r²SCAN+rVV10 single point with density of states, 2 runs (14 atoms, 9×9×9 k-mesh, 16×16×16 k-mesh for the density of states): 9.5 to 9.6 min each on 16 vCPUs (Intel Xeon).", "Of these, the runs added for the analysis of the shells (methods run: r²SCAN+rVV10) used 2.6 vCPU-hours.", "Of these, the runs added for the analysis of the Fermi level (methods run: r²SCAN+rVV10) used 2.5 vCPU-hours.", "A calculation may also rest on runs that weren't added for it."]}}